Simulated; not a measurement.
{"formula": "CaNi2Cu", "space_group": "R-3m", "property": "optical response and colour of a metal", "method": {"name": "r²SCAN", "program": "dft", "known_error": "In our tests on 21 metals, its reflectance near 633 nm missed the measured one by 4 percentage points in the median, but by 19 to 28 in copper, TiN and AuAl₂, and in an earlier test by 38 in VN."}, "notes": ["The spectrum is that of independent particles, without local fields or spin–orbit coupling. The free electrons' damping isn't calculated, but taken as 0.1 eV. The transitions between bands are smeared by 0.1 eV, and their lifetimes, which would smooth peaks and dips, are left out.", "A reflectance is a flat surface's at normal incidence, and the colour is that of its mirror reflection in daylight. They and ε are means over polarisations. The film is free-standing and has that mean ε, and the sunlight is AM1.5G. The sphere is far smaller than the wavelength, and a value for a range is a mean over photon energy.", "r²SCAN puts the filled d bands of Cu too high, so any transitions from them begin too low, in a true metal by some tenths of an eV.", "The lowest plasmon is taken as the first energy at which ε₁ rises through zero with an ε₂ under 2, or under 5 if that zero is sharp. The strongest peak of energy loss can lie far higher. Over 8 eV ε₁ often grazes zero, so the plasmon can be many eV wide, and another zero could have counted. Its energy hasn't been tested against measurement."], "values": {"unscreened_plasma_energy_of_free_electrons_eV": 3.05, "least_unscreened_plasma_energy_over_polarisations_eV": 2.59, "polarisation_of_plasmon_and_onset": "across c", "lowest_plasmon_eV": 8.78, "interband_onset_eV": null, "reflectance_percent": {"450 nm": 52, "550 nm": 57, "633 nm": 59, "650 nm": 60}, "permittivity_at_633_nm": {"ε1": -6.7, "ε2": 18}, "interband_ε2": {"0.5 eV": 44, "0.75 eV": 52, "1 eV": 50, "1.25 eV": 35, "1.5 eV": 26, "2 eV": 18, "3 eV": 11, "5 eV": 5.7}, "plasmonic_quality_−ε1/ε2_at_633_nm": 0.37, "colour_CIELAB": {"L*": 80, "a*": 1, "b*": 5, "C*": 5}, "sunlight_absorbed_by_an_opaque_piece_percent": 39, "daylight_through_a_10_nm_film_percent": 28, "width_of_hyperbolic_range_eV": 0.0, "absorption_of_a_small_sphere_in_water_um2_per_um3": {"400 to 700 nm": 19, "700 to 1350 nm": 4.8}, "mean_interband_ε2_from_800_to_2500_nm": 43}, "structure": {"cell": {"a": 4.991, "c": 24.261}, "sites": [["Ca", "3a", 0, 0, 0], ["Ca", "6c", 0, 0, 0.1391], ["Ni", "18h", 0.1667, 0.8333, 0.2518], ["Cu", "3b", 0, 0, 0.5], ["Cu", "6c", 0, 0, 0.3329]], "relaxed_in": "r²SCAN", "starting_structure": "a calculated one from the Open Quantum Materials Database"}, "ground_state": {"method": "r²SCAN", "program": "dft", "energy_above_hull_meV_per_atom": 2, "magnetic_order": "none"}, "notes_on_the_results": {"notes": ["The free electrons' plasma energy is 3.05 eV (3.3 across c and 2.6 along c). The plasmon is given for light polarised across c, where the crystal conducts best. That polarisation's ε₁ first rises through zero at 0.47 eV, but with an ε₂ of 53 that is too damped to count as a plasmon. The lowest zero that is sharp, or has little loss, is the plasmon at 8.78 eV.", "For light polarised across c, the ε₂ of the transitions between bands is already over 1 at 0.3 eV, the lowest energy that is looked at, so no onset is given. A clear window, in which it stays under 1 just above the plasmon, is looked for only where the plasmon lies under 5 eV.", "At 633 nm, by axis, ε is −4.0 + 16i across c and −12 + 24i along c. Depending on the polarisation, it reflects 55% across c and 67% along c, a contrast of 12 points.", "The absorption of a small sphere of it in water has no strong, clear peak between 0.5 and 5 eV, but rises to 91 μm² per μm³ by 5 eV. The sphere's plasmon needs ε₁ near −3.5 and a small ε₂.", "From 0.70 eV to 1.09 eV, ε₁ is negative for one polarisation and positive for another. But to count as hyperbolic it has to be larger in size than ε₂ in both, and no such range is 0.05 eV wide. Within that stretch it comes nearest at 1.00 eV, where ε is −10 + 42i across c and 19 + 69i along c."]}, "run_times": {"this_property": ["r²SCAN single point with independent-particle optics (12 atoms, 392 k-points, 197 bands, k·p interpolation between the k-points): 2.7 min on 4 vCPUs (AMD EPYC)."]}}